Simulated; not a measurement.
{"formula": "AmBr2F", "space_group": "Cm", "property": "Bader charges", "method": {"name": "r²SCAN+rVV10, with Bader's analysis of the density", "program": "our DFT code", "known_error": "In our tests on over 100 crystals, our DFT code's and VASP's mean charges of an element differed by 0.01 e in the median, and by about 0.3 e at most, in perchlorates, where our DFT code's match a calculation with all the electrons."}, "notes": ["A Bader charge is not an oxidation state: in a salt it's usually smaller, and in an alloy it also counts how the atoms share the space.", "Our own script averages the atoms' charges, and gives any maximum of the density on a bond between two like atoms of a non-metal or metalloid to those atoms.", "The values leave out spin–orbit coupling.", "The remaining notes are on the crystal's structure and ground state.", "Nearly all the compounds of Am from which the hull is built are copies of like elements' compounds, so a missing competing phase is likelier than usual.", "A partly filled 5f shell has several states in r²SCAN, and a calculation can end in one that is up to 0.1 eV per atom above the lowest, with another gap and another ranking of the magnetic orders. In our tests against measurement, r²SCAN bound trivalent americium too weakly, by about 0.8 eV for each Am atom, and tetravalent by 0.4. So it can make americium divalent where it really isn't.", "The ground state's moments on americium are the spins alone, without the orbital moments that spin–orbit coupling brings. In trivalent americium, the usual kind, the orbital moment cancels the spin, so americium may really have no moment.", "r²SCAN puts the filled 5f levels of americium too high and the empty ones too low, so the real gap may be much wider than r²SCAN's, as it was by 1.5 to 2 eV in our tests of three dioxides.", "With spin–orbit coupling a gap in r²SCAN+rVV10 is usually too narrow, so it needn't be nearer the real one than the gap without.", "r²SCAN+rVV10 can choose the wrong magnetic order, or give one to a crystal that really has none."], "structure": {"cell": {"a": 7.143, "b": 4.074, "c": 7.334, "beta": 108.74}, "sites": [["Am", "2a", 0, 0, 0], ["Br", "2a", 0.2398, 0, 0.7216], ["Br", "2a", 0.4235, 0, 0.2785], ["F", "2a", 0.6642, 0, 0.9999]], "relaxed_in": "r²SCAN+rVV10", "starting_structure": "a guess, made by putting other elements into another crystal's structure, with its cell estimated from like compounds, by learned potentials and a fit to DFT's volumes"}, "values": {"mean_charges_e": {"Am": 2.07, "Br": -0.64, "F": -0.8}, "mean_basin_volumes_Å3": {"Am": 18.5, "Br": 35.5, "F": 11.1}}, "ground_state": {"method": "r²SCAN+rVV10", "program": "our DFT code", "energy_above_hull_meV_per_atom": 0, "magnetic_order": "antiferromagnetic"}, "notes_on_the_results": {"notes": ["The remaining notes are on the crystal's structure and ground state.", "The crystal's structure is within 0.1 Å of space group R3m."]}, "run_times": {"this_property": ["Our DFT code, r²SCAN+rVV10 single point with Bader charges (16 atoms, 120 k-points, spin-polarised): 65 s on 16 vCPUs (Intel Xeon)."]}}